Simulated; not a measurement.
{"formula": "Zn4Se3S", "space_group": "P-43m", "property": "point defect", "of": {"defect": "S on Zn's site"}, "method": {"name": "HSE06 supercell at one k-point, with the atoms relaxed from where r²SCAN left them after a search in PBEsol, and corrected for its size, with r²SCAN's changes of energy in a larger supercell of 96 atoms", "program": "VASP 6.6.1, with our DFT code for the band gap and the permittivities, and pydefect 0.10.1 for the correction", "known_error": "This sort of defect wasn't checked systematically, but donors' levels deeper than 0.1 eV were 0.3 eV from measured ones on average, and anion vacancies' 0.5 eV; those tests had no larger supercell and no relaxation in the hybrid."}, "notes": ["Only the nearest neighbours are listed, so longer bonds may be left out.", "The remaining notes are on the crystal's structure and ground state.", "The gap in r²SCAN is typically 20 to 30% too narrow, by our tests."], "caution": "Some of these results are doubtful; see the notes after them.", "structure": {"cell": {"a": 5.597}, "sites": [["Zn", "4e", 0.2436, 0.2436, 0.2436], ["Se", "3c", 0, 0.5, 0.5], ["S", "1a", 0, 0, 0]], "relaxed_in": "r²SCAN", "starting_structure": "an ordered model of a disordered alloy, made by putting other elements into a structure from the Materials Project or the Crystallography Open Database and relaxing it with the learned potential PET-OMat"}, "values": {"host_band_gap_eV": 2.58, "stable_charges": [2, 1, 0, -2], "further_charges_may_be_stable": true, "transition_levels": [{"charges": "+2/+1", "above_valence_band_eV": 0.07, "below_conduction_band_eV": 2.51}, {"charges": "+1/0", "above_valence_band_eV": 0.47, "below_conduction_band_eV": 2.12}, {"charges": "0/-2", "above_valence_band_eV": 1.74, "below_conduction_band_eV": 0.84}]}, "ground_state": {"method": "r²SCAN", "program": "our DFT code", "energy_above_hull_meV_per_atom": 7, "magnetic_order": "none"}, "notes_on_the_results": {"notes": ["Charges from +4 to −2 were calculated, in a supercell of 48 atoms whose images lie 9.7 Å apart. There, at one mean-value k-point, away from Γ, VASP relaxed 25 defect structures with PBEsol, and then, with r²SCAN, the best at each charge that the defect held. A relaxation stops, often at its first step in the second functional, once it is predicted to gain under 4 meV more in the first or 8 meV in the second, and that gain is counted. One that runs out of steps may have up to 50 meV left. The size correction (after Kumagai and Oba) uses a static permittivity of 9.3.", "VASP then relaxed the perfect cell and five of the defect's structures in HSE06, on the same lattice. The perfect cell's atoms hardly moved. The valence-band top is the perfect cell's highest level, moved by r²SCAN's step from its k-point to the true top, and the gap of 2.6 eV is HSE06's by our DFT code.", "With r²SCAN, VASP also relaxed the states that are stable or nearly so in a larger supercell, of 96 atoms whose images lie 13.7 Å apart, and corrected them likewise. That changed their energies by +0.02 eV at +2, −0.02 eV at +1, −0.03 eV at 0, +0.01 eV at −1 and +0.12 eV at −2. HSE06 wasn't run in that cell, and its energies at those charges are given the same changes.", "As the Fermi level rises through the gap, the defect's charge goes from +2 to +1, then 0, then −2. (+2/+1) lies 0.07 eV above the valence-band top and 2.51 eV below the conduction-band bottom. (+1/0) lies 0.47 eV above the valence-band top and 2.12 eV below the conduction-band bottom. (0/−2) lies 1.74 eV above the valence-band top and 0.84 eV below the conduction-band bottom. It takes more than one electron at once, but there the charge −1 lies 0.03 eV higher, so near that a negative U isn't shown.", "Counting from the valence-band top, the study from r²SCAN's energies, in the same gap, has (+2/+1) at 0.02 eV; (+1/0) at 0.46 eV; (0/−1) at 1.70 eV; (−1/−2) at 1.71 eV.", "At a charge of +2, it has 3 Se at 2.30 Å, where Zn had 1 S at 2.36 Å and 3 Se at 2.45 Å, and lies 0.3 Å off the site. At a charge of +1, with one unpaired electron and 80% of the atoms' spin on three Se and one S, it has 3 Se at 2.36 to 2.40 Å, where Zn had 1 S at 2.36 Å and 3 Se at 2.45 Å, and lies 0.6 Å off the site. At a charge of 0, it has 3 Se at 2.38 to 2.47 Å, where Zn had 1 S at 2.36 Å and 3 Se at 2.45 Å, and lies 0.9 Å off the site. At a charge of −2, it has 1 S at 2.04 Å and 1 Zn at 2.27 Å, where Zn had 1 S at 2.36 Å and 3 Se at 2.45 Å, and lies 1.8 Å off the site, and one S atom has moved 1.1 Å away from the defect's site.", "The defect's own relaxation in HSE06 gained 0.09 eV at +2, 0.04 eV at +1, 0.01 eV at 0, 0.02 eV at −1 and 0.02 eV at −2.", "The following capture's numbers are only for information, and aren't settled, since one of its two states isn't counted as stable. At a charge of −2 the defect can capture a hole from the valence-band top, which frees 1.71 eV. The atoms then move, by 3.8 amu^½ Å in mass-weighted distance, and give 0.32 eV to phonons, so the emission peaks at 1.39 eV. Of that relaxation, 0.11 eV is the correction for the cell's size, mostly for the ions' polarisation beyond it. The motion and its forces are only those within the cell. By the forces that set off that motion, the phonons' mean energy is 27 meV, and so the Huang–Rhys factor is 12. That makes the band 0.22 eV wide at half its height in the cold, and 0.32 eV at 300 K. The two states' parabolas cross 1.5 eV up, which is the classical barrier to capture without light. Any error in HSE06's gap passes into these energies. This capture is at the level (−1/−2), 1.71 eV above the valence-band top and 0.87 eV below the conduction-band bottom. That isn't among the levels above, since the state at a charge of −1 misses being stable by 0.03 eV where it comes nearest. In that state, with one unpaired electron and 50% of the atoms' spin on one S, it has 1 S at 2.05 Å and 1 Zn at 2.45 Å, where Zn had 1 S at 2.36 Å and 3 Se at 2.45 Å, and lies 1.4 Å off the site, and one S atom has moved 0.8 Å away from the defect's site.", "That near the valence-band top, and at so high a charge, (+2/+1) may not lie in the gap at all, given the error of the correction for the cell's size.", "HSE06 often makes so wide a gap too narrow, by a few tenths of an eV or, in the widest, by over 2 eV, so levels may lie further from one edge or both than is given, and one just inside the true gap may be missed."]}, "run_times": {"this_property": ["Our DFT code, r²SCAN single point (8 atoms, 54 k-points): 5 s on 4 vCPUs (AMD EPYC).", "Our DFT code, HSE06 single point (8 atoms, 54 k-points): 9 s on 16 vCPUs (AMD EPYC).", "Our DFT code, r²SCAN single point with band energies (8 atoms, 108 k-points, bands at 4 k-points): 7 s on 4 vCPUs (AMD EPYC).", "Our DFT code, r²SCAN DFPT Γ-point phonons, permittivity and Born charges with their ground state (8 atoms, 5×5×5 k-mesh, 5×5×5 k-mesh for the density and further k-points of its own for the field's response): 20 s on 16 vCPUs (AMD EPYC).", "pydefect, finite-size charge corrections, 33 runs: 2 to 3 s each on 4 vCPUs (AMD EPYC), summing to 71 s.", "Its runs, timed or not, include those on the perfect crystal, and the semilocal search for the defect's structures."]}}